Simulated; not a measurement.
{"material": "amorphous SiO₂/largely crystalline HfO₂ with an oxide layer of 50% Tb and 50% Tm", "family": "dipole layers between amorphous silica and largely crystalline hafnia", "design": {"dopant": "Tb", "codopant": "Tm", "share": 50}, "added_cations_1e14_per_cm2": {"Tb": 3.63, "Tm": 3.63}, "method": "Learned potentials made this structure. NEP89 quenched the two films, and PET-MAD relaxed them, and then, with every mass set to 25 u, melted the middle of the stack at 5000 K, held it at 3200 K for 4.5 ps, cooled it to 1400 K in 9 ps and then to 100 K, and relaxed it. r²SCAN in our DFT code at 500 eV (PAW, Γ point, dipole correction) then relaxed it for up to 12 steps, towards 0.12 eV/Å. Atoms tagged 0 stayed where the potentials put them, and those tagged 2 moved as one body. The undoped stacks' and crystalline oxides' values were calculated beforehand in our DFT code, with the same PAW files. A threshold shift is the vacuum step of a blank, which is the same stack with a layer of HfO₂, less this stack's. The learned potential is poor for open 4f shells, so it melted Y in place of Tb, and only the DFT relaxation tells the two apart. There Tb is trivalent, with its 4f electrons held in the core, so their levels are left out of the gap. The learned potential is poor for open 4f shells, so it melted Lu in place of Tm, and only the DFT relaxation tells the two apart. There Tm is trivalent, with its 4f electrons held in the core, so their levels are left out of the gap.", "check_against_measurements": "This method missed its check: for six elements, differences between mean shifts were 0.32 V off, where 0.25 was allowed and predicting no change gives 0.44. That supports a large change's direction, and not its size. The other quantities are unchecked. No measured shift was compared for Tb. No measured shift was compared for Tm.", "limits": "There is no silicon channel, gate metal or fixed charge, and the layer was put at the interface by hand. The potentials have no explicit long-range electrostatics. PET-MAD's energies favour large dipoles more than r²SCAN's do, so it probably exaggerates differences between layers. The slab's free faces can set its gap. The melt's height is fixed by an assumed volume for each oxide, which the added thickness mostly repeats.", "note": "This is one small glass. Its step scatters from glass to glass by 0.6 to 1.2 V, depending on the layer, so only the mean of many is a prediction. A state's shares are as our DFT code divides it among the atoms, and another division would give other shares.", "caution": "Some of these results are doubtful; see the notes after them.", "zero_of_the_shifts": "The blank only adds HfO₂ to HfO₂, which should shift nothing, yet its vacuum step lies 0.26 ± 0.05 V from that of the stack with no layer, for an unknown cause. So the zero of these shifts is unsure by about that much, and those from the blank were mostly more negative than the measured ones.", "threshold_shift_of_all_cells_V": {"mean": -0.295, "standard_error": 0.077, "cells": 128, "mean_from_the_stack_with_no_layer": -0.03}, "r2SCAN": {"vacuum_step_hafnia_less_silica_eV": -1.28, "slab_gap_eV": 4.255, "highest_filled_state_shares": {"Si": 0.0, "O": 0.94, "Hf": 0.06, "Tb": 0.0, "Tm": 0.0}, "lowest_empty_state_shares": {"Si": 0.0, "O": 0.44, "Hf": 0.53, "Tb": 0.01, "Tm": 0.02}, "threshold_shift_V": -0.652, "largest_force_left_eV_per_angstrom": 0.105, "dopants": {"Tb": {"effective_coordination_number": 4.97, "oxygen_bond_angstrom": 2.25, "share_of_its_oxygens_on_Si": 0.69, "share_of_its_oxygens_on_Hf": 0.31}, "Tm": {"effective_coordination_number": 4.86, "oxygen_bond_angstrom": 2.194, "share_of_its_oxygens_on_Si": 0.33, "share_of_its_oxygens_on_Hf": 0.72}}, "Si_O_Si_bridges": 38, "oxygens_on_one_Si": 20, "O_O_bonds": 0}, "structure_from_the_learned_potentials": {"cell_angstrom": [10.5, 10.5, 29.0], "elements": "Si O O O O Si Si O O O Si O Si O O Si Si O Si Si O O O O O O O Si O O Si O O O O O O O Si O Si Si O O Si O Si O O O O Si O O O O Si O O O Si O O Si O O Si O O Si Si Si O Hf Hf O O O O O O O O Hf O Hf O O O O O Hf O Hf O Hf O O O O O Hf Hf O O Hf Hf O O O O O Hf Hf O O O O Hf Hf O O O O Hf Hf O O O O Hf Hf O O Hf Hf O Hf Hf O O O Hf O Tb O Tm Tm O O O Tb O O Tb O O Tm O O Tm Tb O O", "tags": "00000101101101110010101010110010110000110110010101101101111000011010010022122212111111222121212112212111221211122211112212211211122222211221221111111111111111111111", "positions_angstrom": [[2.89, 8.423, 5.662], [7.888, 6.806, 6.01], [8.286, 2.009, 6.989], [9.665, 8.575, 5.514], [4.387, 8.602, 5.087], [0.004, 4.371, 16.642], [6.776, 9.222, 8.544], [4.179, 3.345, 9.73], [1.927, 3.8, 10.873], [8.072, 8.752, 7.68], [1.558, 8.94, 11.068], [0.005, 2.053, 11.084], [1.938, 3.24, 6.729], [7.21, 10.453, 9.437], [9.097, 6.458, 12.699], [8.555, 5.944, 9.739], [1.843, 8.073, 8.203], [3.144, 2.26, 6.25], [9.472, 7.792, 11.83], [1.388, 6.0, 6.204], [6.227, 2.179, 10.625], [4.971, 0.527, 5.497], [3.879, 3.796, 18.123], [1.742, 9.541, 5.305], [9.182, 4.774, 10.652], [8.966, 5.626, 8.198], [9.15, 7.38, 10.243], [9.063, 4.879, 12.296], [0.643, 9.047, 7.662], [0.4, 2.81, 6.425], [0.555, 1.057, 9.911], [2.182, 4.626, 5.966], [4.415, 4.689, 15.791], [10.485, 4.196, 12.743], [7.006, 9.18, 5.252], [5.868, 2.868, 5.941], [1.496, 6.551, 7.735], [10.315, 5.756, 5.906], [5.888, 7.06, 10.721], [6.052, 8.267, 9.655], [8.16, 8.385, 6.085], [0.855, 3.083, 12.013], [4.848, 7.904, 15.376], [10.125, 0.452, 6.034], [8.85, 5.644, 6.575], [2.182, 1.409, 9.807], [0.329, 9.528, 6.124], [2.096, 8.126, 9.765], [4.987, 1.571, 8.001], [9.142, 3.724, 16.109], [6.959, 5.958, 10.179], [9.874, 1.693, 7.006], [0.539, 10.072, 10.479], [6.81, 2.472, 17.84], [2.157, 7.042, 5.227], [5.993, 7.858, 12.154], [4.507, 5.147, 17.329], [4.42, 6.445, 10.852], [0.606, 7.974, 11.958], [5.635, 9.435, 7.417], [4.702, 1.822, 6.408], [6.578, 3.609, 8.303], [3.113, 8.473, 7.279], [3.784, 9.092, 15.879], [2.836, 9.414, 11.913], [1.97, 3.516, 8.314], [2.612, 2.946, 9.621], [10.328, 1.296, 8.491], [8.047, 4.34, 6.111], [5.641, 2.565, 9.2], [7.188, 3.207, 6.833], [5.518, 9.542, 5.803], [3.508, 2.064, 22.086], [0.007, 0.594, 23.479], [1.581, 2.012, 18.647], [7.003, 2.064, 22.09], [5.252, 4.551, 23.855], [5.258, 6.992, 23.906], [9.272, 0.89, 15.184], [5.259, 9.801, 23.852], [3.378, 6.188, 17.922], [8.622, 5.935, 19.449], [8.791, 3.349, 20.251], [3.25, 4.853, 19.796], [7.838, 10.416, 17.318], [10.261, 4.736, 19.781], [0.004, 4.592, 21.898], [0.002, 7.315, 22.093], [0.013, 9.843, 21.894], [5.686, 0.588, 19.672], [1.76, 9.798, 23.85], [2.972, 3.922, 14.622], [3.505, 4.592, 21.9], [3.704, 0.003, 19.859], [0.005, 2.066, 22.092], [7.187, 9.697, 19.535], [7.108, 7.965, 18.208], [3.506, 7.313, 22.096], [8.753, 4.551, 23.854], [4.883, 10.165, 16.499], [7.01, 7.311, 22.087], [2.165, 7.749, 18.493], [9.116, 7.318, 17.964], [2.436, 8.644, 16.67], [1.76, 1.74, 23.902], [3.508, 0.594, 23.477], [6.475, 6.514, 19.675], [8.752, 6.996, 23.913], [5.787, 8.371, 20.288], [5.352, 3.214, 20.333], [8.505, 0.675, 19.922], [3.512, 9.838, 21.895], [7.006, 5.845, 23.482], [8.754, 3.181, 22.381], [8.873, 8.585, 20.117], [3.319, 1.208, 18.23], [0.192, 0.706, 18.041], [8.665, 9.095, 12.246], [7.004, 0.596, 23.481], [8.755, 8.431, 22.378], [4.772, 5.958, 20.27], [1.753, 4.548, 23.854], [8.76, 9.804, 23.846], [1.488, 5.956, 19.648], [8.086, 2.027, 16.243], [1.755, 8.429, 22.378], [0.306, 3.593, 18.101], [1.686, 0.733, 20.156], [5.954, 5.606, 17.884], [5.253, 1.744, 23.908], [5.255, 3.183, 22.38], [5.258, 8.429, 22.379], [1.749, 6.99, 23.908], [7.006, 9.841, 21.897], [0.001, 5.844, 23.484], [7.017, 2.314, 19.773], [1.726, 3.399, 20.216], [1.756, 3.182, 22.378], [3.503, 5.843, 23.486], [1.528, 8.66, 20.257], [8.754, 1.744, 23.908], [7.007, 4.589, 21.899], [10.465, 10.006, 19.807], [6.482, 2.109, 15.177], [6.403, 2.536, 12.94], [5.554, 0.464, 12.838], [9.918, 9.934, 16.4], [3.751, 4.7, 11.649], [0.146, 8.578, 18.156], [3.195, 9.546, 14.431], [4.413, 3.29, 13.021], [3.958, 7.751, 13.201], [10.292, 5.868, 17.277], [3.44, 2.055, 15.236], [6.843, 9.888, 11.473], [1.324, 4.242, 15.729], [8.75, 8.12, 16.148], [6.704, 8.83, 16.288], [3.097, 5.665, 13.371], [7.822, 4.105, 12.878], [4.852, 1.886, 16.798], [3.471, 0.85, 13.291], [1.869, 2.488, 13.092], [3.712, 8.886, 18.893]]}, "structure_after_r2SCAN": {"cell_angstrom": [10.5, 10.5, 29.0], "elements": "Si O O O O Si Si O O O Si O Si O O Si Si O Si Si O O O O O O O Si O O Si O O O O O O O Si O Si Si O O Si O Si O O O O Si O O O O Si O O O Si O O Si O O Si O O Si Si Si O Hf Hf O O O O O O O O Hf O Hf O O O O O Hf O Hf O Hf O O O O O Hf Hf O O Hf Hf O O O O O Hf Hf O O O O Hf Hf O O O O Hf Hf O O O O Hf Hf O O Hf Hf O Hf Hf O O O Hf O Tb O Tm Tm O O O Tb O O Tb O O Tm O O Tm Tb O O", "tags": "00000101101101110010101010110010110000110110010101101101111000011010010022122212111111222121212112212111221211122211112212211211122222211221221111111111111111111111", "positions_angstrom": [[2.89, 8.423, 5.662], [7.888, 6.806, 6.01], [8.286, 2.009, 6.989], [9.665, 8.575, 5.514], [4.387, 8.602, 5.087], [0.377, 3.822, 16.598], [6.776, 9.222, 8.544], [4.195, 3.322, 9.618], [2.093, 3.694, 10.926], [8.072, 8.752, 7.68], [1.634, 8.889, 11.069], [0.146, 1.983, 11.1], [1.938, 3.24, 6.729], [7.178, 10.424, 9.487], [9.278, 6.31, 12.752], [8.629, 5.871, 9.761], [1.843, 8.073, 8.203], [3.144, 2.26, 6.25], [9.596, 7.657, 11.896], [1.388, 6.0, 6.204], [6.224, 2.288, 10.636], [4.971, 0.527, 5.497], [4.49, 3.361, 17.976], [1.742, 9.541, 5.305], [9.322, 4.717, 10.65], [8.966, 5.626, 8.198], [9.159, 7.32, 10.317], [9.23, 4.745, 12.302], [0.643, 9.047, 7.662], [0.4, 2.81, 6.425], [0.613, 1.002, 9.881], [2.182, 4.626, 5.966], [4.869, 4.468, 15.689], [10.638, 4.05, 12.766], [7.006, 9.18, 5.252], [5.868, 2.868, 5.941], [1.496, 6.551, 7.735], [10.315, 5.756, 5.906], [5.945, 6.914, 10.638], [6.129, 8.151, 9.606], [8.16, 8.385, 6.085], [1.046, 2.952, 12.062], [5.179, 7.569, 15.208], [10.125, 0.452, 6.034], [8.85, 5.644, 6.575], [2.232, 1.35, 9.697], [0.329, 9.528, 6.124], [2.168, 8.114, 9.748], [4.987, 1.571, 8.001], [9.565, 3.108, 16.05], [7.027, 5.812, 10.153], [9.874, 1.693, 7.006], [0.605, 10.019, 10.475], [7.262, 1.969, 17.774], [2.157, 7.042, 5.227], [6.117, 7.641, 12.098], [5.041, 4.764, 17.255], [4.482, 6.298, 10.814], [0.724, 7.869, 11.942], [5.635, 9.435, 7.417], [4.702, 1.822, 6.408], [6.578, 3.609, 8.303], [3.113, 8.473, 7.279], [4.151, 8.71, 15.845], [2.907, 9.325, 11.938], [1.97, 3.516, 8.314], [2.639, 2.901, 9.583], [10.328, 1.296, 8.491], [8.047, 4.34, 6.111], [5.66, 2.558, 9.18], [7.188, 3.207, 6.833], [5.518, 9.542, 5.803], [3.943, 1.486, 22.013], [0.442, 0.016, 23.406], [1.941, 1.444, 18.615], [7.438, 1.485, 22.018], [5.687, 3.973, 23.783], [5.693, 6.414, 23.834], [9.803, 0.362, 15.112], [5.694, 9.222, 23.779], [3.919, 5.752, 17.932], [9.069, 5.43, 19.431], [9.24, 2.809, 20.177], [3.779, 4.261, 19.714], [8.255, 9.934, 17.152], [10.709, 4.228, 19.72], [0.439, 4.013, 21.826], [0.437, 6.737, 22.021], [0.448, 9.265, 21.822], [6.126, 0.071, 19.621], [2.195, 9.22, 23.777], [3.37, 3.677, 14.637], [3.94, 4.014, 21.828], [4.136, -0.427, 19.842], [0.44, 1.488, 22.02], [7.59, 9.171, 19.495], [7.536, 7.512, 18.142], [3.94, 6.735, 22.023], [9.188, 3.973, 23.782], [5.264, 9.722, 16.512], [7.445, 6.733, 22.015], [2.599, 7.228, 18.471], [9.509, 6.792, 17.878], [2.835, 8.159, 16.639], [2.194, 1.161, 23.83], [3.943, 0.015, 23.404], [6.953, 6.014, 19.641], [9.186, 6.418, 23.841], [6.198, 7.82, 20.228], [5.75, 2.637, 20.251], [8.943, 0.124, 19.826], [3.946, 9.26, 21.823], [7.441, 5.267, 23.41], [9.189, 2.603, 22.308], [9.272, 8.04, 20.076], [3.736, 0.808, 18.23], [0.613, 0.107, 17.959], [8.824, 8.943, 12.416], [7.439, 0.018, 23.409], [9.19, 7.853, 22.306], [5.304, 5.336, 20.246], [2.188, 3.97, 23.782], [9.194, 9.226, 23.774], [1.972, 5.372, 19.547], [8.511, 1.398, 16.173], [2.19, 7.851, 22.306], [0.727, 3.05, 18.045], [2.078, 0.162, 20.111], [6.502, 5.189, 17.792], [5.688, 1.166, 23.836], [5.69, 2.605, 22.308], [5.693, 7.851, 22.307], [2.184, 6.412, 23.836], [7.441, 9.263, 21.825], [0.436, 5.266, 23.411], [7.466, 1.798, 19.696], [2.201, 2.837, 20.143], [2.191, 2.603, 22.306], [3.938, 5.265, 23.413], [1.902, 8.051, 20.21], [9.188, 1.166, 23.835], [7.442, 4.011, 21.827], [10.866, 9.425, 19.742], [6.907, 1.576, 15.104], [6.665, 2.29, 12.96], [5.719, 0.25, 12.737], [10.48, 9.358, 16.256], [4.087, 4.417, 11.62], [0.555, 8.006, 18.096], [3.477, 9.287, 14.475], [4.661, 3.004, 13.06], [4.1, 7.502, 13.137], [10.604, 5.301, 17.227], [3.812, 1.78, 15.256], [7.01, 9.612, 11.493], [1.7, 3.848, 15.699], [9.176, 7.615, 16.073], [7.126, 8.349, 16.192], [3.368, 5.387, 13.342], [7.972, 3.98, 12.861], [5.274, 1.448, 16.767], [3.655, 0.631, 13.3], [2.079, 2.31, 13.09], [4.076, 8.462, 18.893]]}, "notes_on_the_results": {"known_limit": "Where our DFT code holds a lanthanide's 4f shell in the core, it uses pslibrary's PAW files with an added f projector. That projector was set by agreement with VASP, so a repeat in VASP isn't wholly independent. "}, "run_times": ["melt and quench of 2 cells with the learned potential PET-MAD, 64 runs (164 atoms): 1,967 to 5,433 s each on 4 vCPUs (AMD EPYC, Intel Xeon).", "r²SCAN relaxation in our DFT code, 128 runs (164 atoms): 155 to 978 s each on 16 vCPUs (AMD EPYC, Intel Xeon).", "HSE06 single point in our DFT code, 4 runs (164 atoms): 608 to 1,750 s each on 16 vCPUs (AMD EPYC, Intel Xeon)."]}